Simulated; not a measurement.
{"formula": "K2NaPuF8", "space_group": "I4/mmm", "property": "relaxed structure and formation energy", "method": {"name": "r²SCAN", "program": "dft", "known_error": "On compounds of Pa to Cm in our tests, with or without rVV10, it missed over 50 measured formation enthalpies by 0.07 to 0.08 eV per atom and 147 volumes by 2.2% on average."}, "notes": ["A learned potential took the relaxation's first steps, and DFT finished it. No distortion of lower symmetry was looked for, except any that an order of spins or orbitals brings, so the crystal may be unstable against one.", "The values with spin–orbit coupling rest on a further run, with no atom moved and the spins started along c. All the others leave it out. With Pa to Cm we haven't tested the coupling's effect on the formation energy against measurement, and it can differ much between functionals and between programs.", "The hull is built from a list of measured and predicted phases of these elements, in the same method. Most of those were relaxed by a learned potential and then loosely by DFT, which in a few left the potential's cell as it was.", "In our tests the cohesive energies of Th to Cm missed by up to 1 eV per atom.", "The density takes Pu's mass number as 244.", "The formation energy is relative to bcc K, bcc Na, distorted δ-Pu (not its usual form, antiferromagnetic in r²SCAN, unlike the real metal) and F₂ molecules.", "Our list of phases has no other structure of this formula, so none was compared.", "A partly filled 5f shell has several states in r²SCAN, and a calculation can end in one that is up to 0.1 eV per atom above the lowest, with another gap and another ranking of the magnetic orders.", "The moments on plutonium are the spins alone, without the orbital moment, which opposes the spin and is usually as large or larger. The real moments on plutonium, and their order, may be quite different, or they may vanish.", "Plutonium has no stable isotope, so this crystal is radioactive.", "With spin–orbit coupling a gap in r²SCAN is usually too narrow, so it needn't be nearer the real one than the gap without.", "r²SCAN can choose the wrong magnetic order, or give one to a crystal that really has none."], "caution": "Some of these results are doubtful; see the notes after them.", "structure": {"cell": {"a": 5.555, "c": 12.048}, "sites": [["K", "4d", 0, 0.5, 0.25], ["Na", "2a", 0, 0, 0], ["Pu", "2b", 0, 0, 0.5], ["F", "16m", 0.2274, 0.2274, 0.3964]], "relaxed_in": "r²SCAN", "before_relaxation": {"source": "a calculated one, made by putting other elements into a structure from the Materials Project or the Crystallography Open Database and relaxing it with the learned potential PET-OMat", "space_group": "I4/mmm", "cell": {"a": 5.671, "c": 12.19}, "sites": [["K", "4d", 0, 0.5, 0.25], ["Na", "2a", 0, 0, 0], ["Pu", "2b", 0, 0, 0.5], ["F", "16m", 0.2248, 0.2248, 0.3968]]}}, "values": {"formation_energy_eV_per_atom": -3.299, "energy_above_hull_meV_per_atom": 16, "cohesive_energy_eV_per_atom": 4.39, "band_gap_eV": 1.62, "gap_is_direct": false, "least_direct_gap_eV": 1.66, "density_g_per_cm3": 4.44, "volume_Å3_per_atom": 15.49, "magnetic_order": "ferromagnetic", "kind_of_order_is_decided_in_this_method": false, "net_moment_μB_per_formula_unit": 3.0, "formation_energy_with_spin_orbit_eV_per_atom": -3.326, "band_gap_with_spin_orbit_eV": 1.46, "dimensions_of_bonding": 3, "is_polar": false, "nearest_neighbours_Å": {"Pu–F": 2.18, "Na–F": 2.48, "K–F": 2.65}, "neighbours": {"K": "8 F at 2.65 Å [distorted KF₈ cube]", "Na": "8 F at 2.48 Å [NaF₈ cube]", "Pu": "8 F at 2.18 Å [PuF₈ cube]", "F": "1 Pu at 2.18 Å, 1 Na at 2.48 Å and 2 K at 2.65 Å"}, "shortest_distances_of_other_pairs_Å": {"K–K": 3.93, "Na–Pu": 3.93}, "lowest_mixture_of_other_formulas": [{"formula": "K3PuF8", "space_group": "I4/mmm", "share_of_atoms": 0.667, "formation_energy_eV_per_atom": -3.331, "structure_is_from": "OQMD"}, {"formula": "Na3PuF8", "space_group": "I4/mmm", "share_of_atoms": 0.333, "formation_energy_eV_per_atom": -3.283, "structure_is_by_analogy": true}], "energy_above_that_mixture_meV_per_atom": 16}, "notes_on_the_results": {"notes": ["Another state ties with parallel spins, which are shown by convention.", "The lowest orders that were compared lie within 1 meV per magnetic atom of each other, so in this method the crystal would order only below about 10 K, if at all, unless other pairs of spins couple more strongly.", "Through its 8 F, Na shares edges with 4 Pu. Through its 8 F, Pu shares edges with 4 Na. That count leaves out K.", "The magnetic order is undecided, since the lowest states are too close to rank with confidence.", "The gap depends on the order: in r²SCAN and on the same k-points, another state, with opposed spins and no net moment, has a gap that is 0.09 eV wider.", "The band gap is indirect, from the zone-boundary point k = (0.5, 0.5, 0) to the zone-boundary point k = (0.5, 0, 0.5). Both edges of the gap belong to the majority spin. The least direct gap within one spin lies at the zone-boundary point k = (0.5, 0.5, 0). r²SCAN puts the filled 5f levels of plutonium too high and the empty ones too low, so the real gap may be much wider than r²SCAN's, as it was by 1.5 to 2 eV in our tests of three dioxides. Here k is in the reciprocal axes of the conventional cell."]}, "run_times": {"relaxation_and_ground_state": ["r²SCAN single point, 8 runs: from 6 s (12 atoms, 32 k-points, light settings) to 38 s (12 atoms, 256 k-points, spin-polarised) on 4 vCPUs (Intel Xeon), summing to 2.6 min.", "r²SCAN single point, 6 runs (spin-polarised): from 8 s (24 atoms, 32 k-points, light settings) to 43 s (24 atoms, 128 k-points) on 16 vCPUs (Intel Xeon), summing to 1.9 min.", "r²SCAN relaxation (12 atoms, 75 k-points, spin-polarised, 7 steps): 30 s on 16 vCPUs (Intel Xeon).", "r²SCAN single point with band energies (12 atoms, 256 k-points, bands at 38 k-points, spin-polarised): 16 s on 16 vCPUs (Intel Xeon).", "r²SCAN single point with band energies, 2 runs (12 atoms, spin-polarised): 21 s (32 k-points, bands at 11 k-points) and 48 s (256 k-points, bands at 9 k-points) on 4 vCPUs (Intel Xeon).", "r²SCAN+SOC single point with band energies (12 atoms, 32 k-points, bands at 11 k-points): 90 s on 4 vCPUs (Intel Xeon).", "r²SCAN+SOC single point with band energies (12 atoms, 32 k-points, with a search for the band edges over many further k-points): 94 s on 16 vCPUs (Intel Xeon).", "Together these used 88 vCPU-minutes."]}}